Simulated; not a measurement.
{"formula": "Ba3MgTiWO9", "space_group": "P6_3mc", "property": "second-order optical susceptibility", "method": {"name": "r²SCAN perturbation theory to third order, for the electrons at low frequency with the ions held", "program": "The DFT code, with our own scripts for the figures over directions", "known_error": "In our tests on 17 crystals with gaps over 1.5 eV in r²SCAN, a main entry was typically 15% from the one measured with infrared light and at worst 3 times it, in NaNO₂, and small entries were far rougher."}, "notes": ["The response has local fields but no excitons, and keeps r²SCAN's own gap, which is about 3.3 eV on its k-mesh, though a mesh can miss the band edges.", "d is half of χ⁽²⁾, in Voigt's notation with x along a and z along c. Symmetry, and Kleinman's at low frequency, gives the entries that aren't listed, and all change sign in the inverted crystal.", "A powder's d is Kurtz and Perry's root mean square over orientations, which ignores phase matching. The largest d is a size, without its sign.", "Miller's ratio is the powder's d over the cube of the mean linear susceptibility.", "The values leave out spin–orbit coupling.", "The remaining notes are on the crystal's structure and ground state.", "In a wide-gap oxide of Ti, V, Nb, Ta, Mo or W, the gap in r²SCAN is typically 0 to 15% below the measured edge of absorption, by our tests."], "values": {"powder_d_pm_per_V": 1.1, "largest_d_with_pump_and_harmonic_polarised_alike_pm_per_V": 2.6, "light_polarised_for_that_d": "along c", "d_pm_per_V": {"d33": -2.6, "d31": 0.64}, "refractive_indices_for_light_polarised": {"across c": 2.03, "along c": 2.044}, "miller_ratio_pm_per_V": 0.035}, "structure": {"cell": {"a": 5.801, "c": 14.18}, "sites": [["Ba", "2a", 0, 0, 0], ["Ba", "2b", "1/3", "2/3", 0.146], ["Ba", "2b", "1/3", "2/3", 0.8379], ["Mg", "2a", 0, 0, 0.243], ["Ti", "2b", "1/3", "2/3", 0.6019], ["W", "2b", "1/3", "2/3", 0.4003], ["O", "6c", 0.1711, 0.8289, 0.6611], ["O", "6c", 0.1737, 0.8263, 0.331], ["O", "6c", 0.4825, 0.5175, 0.4907]], "relaxed_in": "r²SCAN", "starting_structure": "a calculated one from the Materials Project"}, "ground_state": {"method": "r²SCAN", "program": "dft", "energy_above_hull_meV_per_atom": 10, "magnetic_order": "none"}, "run_times": {"this_property": ["r²SCAN DFPT Raman tensors and χ⁽²⁾ with their ground state (30 atoms, 18 k-points, 32-point k-mesh for the density and further k-points of its own for the field's response): 4.6 min on 16 vCPUs (Intel Xeon)."]}}